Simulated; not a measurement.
{"material": "amorphous SiO₂/largely crystalline HfO₂ with an oxide layer of 50% Li and 50% Sn, at 3.6×10¹⁴ cations/cm²", "family": "thinner and thicker dipole layers between amorphous silica and largely crystalline hafnia", "design": {"dopant": "Sn", "codopant": "Li", "share": 50, "cations": 4}, "added_cations_1e14_per_cm2": {"Li": 1.81, "Sn": 1.81}, "method": "Learned potentials made this structure. NEP89 quenched the two films, and PET-MAD relaxed them, and then, with every mass set to 25 u, melted the middle of the stack at 5000 K, held it at 3200 K for 4.5 ps, cooled it to 1400 K in 9 ps and then to 100 K, and relaxed it. r²SCAN at 500 eV (PAW, Γ point, dipole correction) then relaxed it for up to 12 steps, towards 0.12 eV/Å. Atoms tagged 0 stayed where the potentials put them, and those tagged 2 moved as one body. The undoped stacks' and crystalline oxides' values were calculated beforehand in the DFT code, with the same PAW files. A threshold shift is the vacuum step of a blank, which is the same stack with a layer of HfO₂, less this stack's. The blank's layer has as many cations as this one. What HSE06 adds to the blank is taken from a blank with eight. No cell was tested for whether bonds still join the silica to the hafnia.", "check_against_measurements": "At this dose the method failed its check. With La, Al and Y, mean shifts from the blank were 0.165 V off, where predicting no shift gives 0.166, though the three came out in the measured order. From the stack with no layer, which wasn't the check's zero, they were 0.05 V off. The measured values were interpolated or scaled from other doses, and the other elements and quantities are unchecked at this one. No measured shift was compared for Li. No measured shift was compared for Sn.", "limits": "There is no silicon channel, gate metal or fixed charge, and the layer was put at the interface by hand. The potentials have no explicit long-range electrostatics. PET-MAD's energies favour large dipoles more than r²SCAN's do, so it probably exaggerates differences between layers. The slab's free faces can set its gap. The melt's height is fixed by an assumed volume for each oxide, which the added thickness mostly repeats.", "note": "This is one small glass. Its step scatters from glass to glass by 0.6 to 1.2 V, depending on the layer, so only the mean of many is a prediction. A state's shares are as the DFT code divides it among the atoms, and another division would give other shares.", "zero_of_the_shifts": "The blank only adds HfO₂ to HfO₂, which should shift nothing, yet its vacuum step lies 0.21 ± 0.05 V from that of the stack with no layer, for an unknown cause. So the zero of these shifts is unsure by about that much, and those from the blank were mostly more negative than the measured ones.", "threshold_shift_of_all_cells_V": {"mean": -0.306, "standard_error": 0.077, "cells": 124, "mean_from_the_stack_with_no_layer": -0.094}, "r2SCAN": {"vacuum_step_hafnia_less_silica_eV": -0.587, "slab_gap_eV": 2.74, "highest_filled_state_shares": {"O": 0.94, "Si": 0.01, "Hf": 0.04, "Sn": 0.0, "Li": 0.01}, "lowest_empty_state_shares": {"O": 0.57, "Si": 0.06, "Hf": 0.01, "Sn": 0.36, "Li": 0.0}, "threshold_shift_V": 0.262, "largest_force_left_eV_per_angstrom": 0.118, "dopants": {"Li": {"effective_coordination_number": 4.03, "oxygen_bond_angstrom": 2.019, "share_of_its_oxygens_on_Si": 0.44, "share_of_its_oxygens_on_Hf": 0.89}, "Sn": {"effective_coordination_number": 4.32, "oxygen_bond_angstrom": 1.973, "share_of_its_oxygens_on_Si": 0.78, "share_of_its_oxygens_on_Hf": 0.33}}, "Si_O_Si_bridges": 39, "oxygens_on_one_Si": 18, "O_O_bonds": 0}, "structure_from_the_learned_potentials": {"cell_angstrom": [10.5, 10.5, 28.0], "elements": "O Si O O O O Si O O O Si O O O Si O O Si O Si O Si O O O Si O Si Si O Si Si O O O O Si O O O O O Si O O O O O Si Si Si Si O O O O O O O O Si O O Si Si Si O O Si O Si O Hf O O O Hf Hf Hf O O O Hf Hf O O O Hf Hf O O Hf O O O O Hf O O Hf Hf Hf O O O O O O Hf O Hf O O O O O Hf O Hf Hf O Hf O Hf O O O O O O Hf O Hf O O O O O Hf Hf O O O O Sn Sn Li O O O O O Li", "tags": "101011110110010110111010100010111101110000100001001010100100000101101100222222211122122112121111122112221122211121212121212121212211221212111211111111111", "positions_angstrom": [[8.298, 0.892, 14.062], [9.276, 6.598, 9.127], [1.665, 10.353, 10.995], [2.996, 5.014, 5.41], [8.328, 3.354, 10.398], [7.836, 9.143, 12.874], [7.394, 5.967, 15.493], [10.212, 10.14, 12.738], [1.563, 6.036, 7.141], [8.724, 6.083, 10.554], [1.059, 0.51, 12.357], [9.256, 2.443, 7.695], [2.486, 1.594, 9.134], [5.764, 9.099, 14.674], [8.118, 1.306, 7.584], [8.284, 0.849, 11.394], [5.492, 5.542, 10.293], [5.619, 5.34, 8.681], [4.144, 0.613, 11.223], [2.949, 0.376, 10.172], [4.481, 5.261, 12.667], [3.418, 9.474, 7.664], [3.634, 3.032, 11.62], [8.483, 7.932, 8.609], [4.913, 1.744, 13.534], [4.455, 5.193, 6.113], [5.246, 6.572, 5.751], [1.819, 4.564, 6.477], [3.218, 4.272, 12.586], [4.248, 5.209, 7.771], [4.757, 1.898, 11.942], [8.407, 4.695, 11.344], [8.438, 5.0, 14.724], [7.094, 4.939, 12.217], [0.328, 7.123, 9.073], [6.038, 7.323, 12.512], [8.629, 0.049, 12.748], [2.867, 6.65, 14.307], [0.644, 3.569, 8.982], [4.739, 2.2, 7.827], [10.146, 8.079, 6.699], [4.772, 8.794, 7.088], [6.728, 8.241, 13.71], [6.522, 4.073, 8.162], [7.016, 1.912, 6.55], [3.622, 9.763, 9.267], [6.17, 6.789, 8.209], [6.125, 2.299, 11.195], [5.922, 2.996, 7.071], [5.887, 7.631, 6.835], [7.504, 1.922, 10.477], [8.675, 8.676, 7.183], [0.558, 1.992, 11.933], [8.685, 10.321, 7.232], [9.758, 4.335, 12.188], [0.257, 4.085, 6.374], [2.465, 3.141, 6.999], [7.72, 7.388, 14.698], [2.119, 8.528, 7.517], [7.323, 1.287, 8.998], [10.026, 3.853, 7.828], [3.101, 0.407, 6.931], [5.366, 3.873, 5.811], [5.766, 5.839, 11.899], [0.922, 7.451, 7.58], [8.673, 1.886, 15.272], [1.939, 4.865, 11.777], [9.201, 5.213, 8.228], [1.305, 6.996, 14.504], [0.25, 6.577, 13.332], [3.167, 1.871, 7.679], [7.318, 8.254, 6.345], [9.786, 2.506, 21.06], [8.431, 9.51, 22.521], [3.18, 6.006, 22.531], [8.43, 6.005, 22.522], [9.798, 6.005, 21.054], [7.129, 4.253, 22.16], [9.798, 9.507, 21.052], [7.326, 2.655, 15.676], [1.026, 8.511, 14.968], [9.494, 6.053, 18.98], [1.884, 7.755, 22.161], [7.135, 7.756, 22.152], [2.076, 1.776, 16.194], [8.372, 0.77, 20.57], [5.981, 2.508, 22.589], [0.446, 2.32, 17.218], [3.986, 5.762, 15.698], [3.122, 4.248, 20.58], [7.189, 2.849, 18.413], [1.876, 0.758, 22.168], [5.88, 5.636, 15.123], [4.259, 9.54, 18.89], [4.471, 0.982, 16.259], [4.488, 3.897, 16.666], [5.294, 9.392, 16.626], [0.728, 2.506, 22.59], [5.651, 4.254, 20.776], [5.841, 2.396, 17.01], [3.4, 4.17, 18.446], [4.546, 6.006, 21.058], [0.402, 4.253, 20.778], [5.99, 6.011, 22.58], [9.595, 8.136, 16.788], [9.62, 2.41, 18.928], [3.135, 7.758, 20.576], [5.65, 0.76, 20.776], [4.534, 2.507, 21.067], [1.912, 2.819, 18.497], [3.022, 0.747, 18.142], [4.344, 5.966, 19.037], [5.992, 9.504, 22.582], [9.235, 1.079, 16.628], [5.661, 7.758, 20.764], [1.029, 0.35, 18.018], [7.129, 0.759, 22.159], [6.715, 8.418, 17.605], [4.546, 9.508, 21.06], [8.419, 7.764, 18.264], [3.172, 2.509, 22.549], [3.336, 7.662, 18.384], [8.373, 4.247, 20.572], [8.616, 4.33, 18.366], [0.739, 6.01, 22.585], [2.964, 9.52, 16.903], [3.18, 9.509, 22.532], [7.713, 5.815, 17.104], [0.402, 0.76, 20.777], [3.121, 0.77, 20.581], [0.829, 9.116, 16.906], [10.048, 2.705, 14.897], [1.877, 4.253, 22.167], [8.422, 2.508, 22.54], [2.635, 5.59, 17.265], [0.413, 7.757, 20.767], [4.449, 7.454, 16.668], [8.386, 7.758, 20.567], [8.24, 0.845, 18.49], [10.238, 4.71, 14.312], [9.176, 9.598, 18.919], [0.738, 9.503, 22.583], [4.454, 2.336, 18.778], [1.396, 7.734, 18.155], [0.727, 3.602, 10.919], [3.275, 1.738, 14.677], [0.655, 5.939, 17.431], [0.755, 5.842, 15.563], [10.103, 4.13, 17.106], [6.551, 0.471, 17.499], [2.847, 3.732, 14.091], [2.12, 0.593, 13.542], [9.704, 8.149, 13.717]]}, "structure_after_r2SCAN": {"cell_angstrom": [10.5, 10.5, 28.0], "elements": "O Si O O O O Si O O O Si O O O Si O O Si O Si O Si O O O Si O Si Si O Si Si O O O O Si O O O O O Si O O O O O Si Si Si Si O O O O O O O O Si O O Si Si Si O O Si O Si O Hf O O O Hf Hf Hf O O O Hf Hf O O O Hf Hf O O Hf O O O O Hf O O Hf Hf Hf O O O O O O Hf O Hf O O O O O Hf O Hf Hf O Hf O Hf O O O O O O Hf O Hf O O O O O Hf Hf O O O O Sn Sn Li O O O O O Li", "tags": "101011110110010110111010100010111101110000100001001010100100000101101100222222211122122112121111122112221122211121212121212121212211221212111211111111111", "positions_angstrom": [[8.207, 0.91, 13.932], [9.276, 6.598, 9.127], [1.662, 10.329, 10.961], [2.996, 5.014, 5.41], [8.327, 3.388, 10.392], [7.79, 9.183, 12.76], [7.231, 6.035, 15.366], [10.224, 10.204, 12.724], [1.563, 6.036, 7.141], [8.708, 6.091, 10.544], [1.073, 0.517, 12.316], [9.256, 2.443, 7.695], [2.486, 1.594, 9.134], [5.677, 9.233, 14.508], [8.118, 1.306, 7.584], [8.371, 0.858, 11.299], [5.454, 5.546, 10.269], [5.619, 5.34, 8.681], [4.137, 0.674, 11.208], [2.946, 0.382, 10.169], [4.405, 5.376, 12.613], [3.418, 9.474, 7.664], [3.688, 3.131, 11.543], [8.483, 7.932, 8.609], [4.902, 1.853, 13.498], [4.455, 5.193, 6.113], [5.246, 6.572, 5.751], [1.819, 4.564, 6.477], [3.176, 4.352, 12.486], [4.248, 5.209, 7.771], [4.762, 1.967, 11.903], [8.374, 4.725, 11.364], [8.298, 5.085, 14.629], [7.033, 4.976, 12.189], [0.328, 7.123, 9.073], [5.981, 7.399, 12.392], [8.647, 0.042, 12.661], [2.727, 6.77, 14.113], [0.644, 3.569, 8.982], [4.739, 2.2, 7.827], [10.146, 8.079, 6.699], [4.772, 8.794, 7.088], [6.64, 8.346, 13.574], [6.522, 4.073, 8.162], [7.016, 1.912, 6.55], [3.622, 9.763, 9.267], [6.17, 6.789, 8.209], [6.162, 2.295, 11.192], [5.922, 2.996, 7.071], [5.887, 7.631, 6.835], [7.533, 1.941, 10.463], [8.675, 8.676, 7.183], [0.65, 2.022, 11.888], [8.685, 10.321, 7.232], [9.706, 4.346, 12.224], [0.257, 4.085, 6.374], [2.465, 3.141, 6.999], [7.553, 7.475, 14.626], [2.119, 8.528, 7.517], [7.323, 1.287, 8.998], [10.026, 3.853, 7.828], [3.101, 0.407, 6.931], [5.366, 3.873, 5.811], [5.721, 5.891, 11.858], [0.922, 7.451, 7.58], [8.611, 1.928, 15.1], [1.906, 4.922, 11.662], [9.201, 5.213, 8.228], [1.18, 7.135, 14.384], [0.024, 6.649, 13.348], [3.167, 1.871, 7.679], [7.318, 8.254, 6.345], [9.731, 2.614, 20.837], [8.376, 9.618, 22.297], [3.126, 6.114, 22.307], [8.376, 6.114, 22.299], [9.744, 6.113, 20.83], [7.075, 4.361, 21.936], [9.744, 9.615, 20.828], [7.275, 2.712, 15.518], [0.927, 8.642, 14.892], [9.456, 6.135, 18.736], [1.829, 7.864, 21.937], [7.081, 7.864, 21.928], [1.982, 1.828, 16.021], [8.318, 0.878, 20.347], [5.926, 2.616, 22.365], [0.374, 2.423, 17.012], [3.843, 5.866, 15.495], [3.068, 4.356, 20.356], [7.105, 2.943, 18.227], [1.821, 0.866, 21.944], [5.737, 5.702, 14.958], [4.228, 9.638, 18.654], [4.373, 1.044, 16.15], [4.382, 3.974, 16.452], [5.216, 9.479, 16.477], [0.674, 2.614, 22.366], [5.597, 4.362, 20.552], [5.76, 2.475, 16.83], [3.354, 4.288, 18.248], [4.492, 6.114, 20.834], [0.348, 4.362, 20.554], [5.936, 6.119, 22.357], [9.426, 8.246, 16.501], [9.548, 2.55, 18.696], [3.08, 7.866, 20.353], [5.596, 0.868, 20.552], [4.48, 2.616, 20.844], [1.821, 3.022, 18.256], [2.942, 0.84, 17.989], [4.316, 6.086, 18.819], [5.937, 9.613, 22.358], [9.19, 1.11, 16.444], [5.607, 7.866, 20.54], [0.944, 0.524, 17.902], [7.074, 0.867, 21.936], [6.641, 8.51, 17.437], [4.491, 9.616, 20.836], [8.34, 7.849, 18.059], [3.117, 2.617, 22.325], [3.209, 7.742, 18.171], [8.318, 4.355, 20.348], [8.531, 4.419, 18.154], [0.684, 6.118, 22.361], [2.782, 9.612, 16.79], [3.125, 9.617, 22.308], [7.551, 5.901, 16.976], [0.348, 0.868, 20.553], [3.067, 0.878, 20.358], [0.673, 9.273, 16.812], [9.983, 2.733, 14.722], [1.823, 4.361, 21.943], [8.368, 2.616, 22.316], [2.579, 5.762, 17.13], [0.358, 7.865, 20.544], [4.337, 7.578, 16.448], [8.331, 7.866, 20.343], [8.18, 0.943, 18.284], [10.137, 4.812, 14.415], [9.173, 9.684, 18.657], [0.684, 9.612, 22.36], [4.382, 2.443, 18.581], [1.243, 7.856, 18.004], [0.634, 3.658, 10.925], [3.23, 1.825, 14.56], [0.586, 6.1, 17.371], [0.719, 6.028, 15.534], [9.955, 4.226, 16.768], [6.499, 0.569, 17.312], [2.797, 3.814, 13.988], [2.175, 0.582, 13.464], [9.39, 8.116, 14.493]]}, "run_times": ["melt and quench of 2 cells with the learned potential PET-MAD, 64 runs (153 atoms): 2,410 to 6,810 s each on 4 vCPUs (AMD EPYC, Intel Xeon).", "r²SCAN relaxation, 128 runs (153 atoms): 100 to 807 s each on 16 vCPUs (AMD EPYC, Intel Xeon).", "HSE06 single point, 4 runs (153 atoms): 536 to 932 s each on 16 vCPUs (AMD EPYC, Intel Xeon)."]}